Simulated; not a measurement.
{"step": "AlH(CH3)2* + TiCl4* → AlH(CH3)2Cl* + TiCl3*", "face": "γ-TiAl(110)", "about": "Part of a network of reactions for the thermal atomic layer deposition of TiAl on itself. The slab was cut from the crystal at rev-vdW-DF2's lattice (a = 2.808, c = 4.064 Å), and is 8.4 Å thick, with its lowest 57% of atoms held and Al outermost. Its indices are those of the usual four-atom cell, whose a is √2 times that one. In rev-vdW-DF2 it had the lowest surface energy, by only 1 to 3%, of 8 endings of 5 low-index faces that aren't polar, each in its smallest cell, at chemical potentials midway between those of the film's equilibria with its two neighbouring solids. In rev-vdW-DF2's tests of this slab with Cl, CO and an adatom, a finer k-mesh than the energies' moved an energy of adsorption by up to 0.02 eV (1.3%), a wider cell (where the site was the same) by 0.02 eV (1.4%), and more held layers by 0.09 eV (6.0%), where the percentages are of those energies' mean size. The film is taken to be this form of the crystal, though it may grow in another, or be amorphous. The clean slab has no moment in rev-vdW-DF2, but r²SCAN+rVV10 has a magnetic state that is 5 meV an atom lower, which isn't used.", "method": "Plane-wave PAW DFT in our DFT code. rev-vdW-DF2 made the structures and vibrations, from starts that learned potentials proposed, and r²SCAN+rVV10, optB88-vdW and RPBE are single points on those structures. optB88-vdW is close kin to rev-vdW-DF2, so their agreement shows little, and RPBE has no dispersion, so it binds large fragments too weakly. A star marks what is adsorbed. Each fragment is alone in its cell on a clean face, where a film that grows is crowded and rough. Energies are electronic, with no zero-point energy unless they say so. The slab is Al48Ti36, with its lowest 48 atoms held, in a cell of 1.37 nm² by 27.5 Å, with a dipole correction. Its k-mesh is 2×2 shifted for structures and 3×3 for energies, which are extrapolated from a Gaussian smearing of 0.2 eV. Each energy had a search for lower electronic states. rev-vdW-DF2's also tested for a magnet, and the other methods have spin only where it found one. Wavenumbers are with the slab held still, so by the reduced mass the stretch of a bond to one of its atoms is too low, by up to about half where that atom is much the lighter. Reactants and products are each at their lowest found, and apart, from runs that aren't among those timed here. For a metal complex that any cycle doses, a whole silane, H2, O2, O3 and N2O, that is only among the forms in which it lands from the gas. Atoms count as bonded within 1.22 times the sum of their covalent radii plus 0.1 Å, and hollows of different stacking aren't told apart.", "search": "The learned potential PET-MAD began 36 scans and 80 guesses with the bonds half made, and refined the lowest, which it also tried at 24 other places. Another learned potential climbed from 32 copies of the lowest tops. DFT tried 4 of the lowest paths, and a lower one may exist. Moves between sites and conformers are taken to be faster than the step. One calculator jumped between all these structures, which is the likely cause of any warning on its trajectory's energy.", "known_errors": ["Against 15 barriers of small molecules on Ru, Rh, Ir and NiAl, derived from measurements (three are those of functionals that match molecular beams, one of them RPBE), the mean absolute error was 0.41 eV (46% of the mean size) in rev-vdW-DF2, 0.50 (55%) in r²SCAN+rVV10, 0.35 (39%) in optB88-vdW and 0.16 (18%) in RPBE. On average rev-vdW-DF2 put the 7 from the gas 0.56 eV (77%) too low, the 5 splittings on the surface 0.29 eV (31%) too low and the 3 recombinations 0.28 eV (22%) too high. In rev-vdW-DF2, 29 differences between them of over 0.2 eV (0.87 on average) were 58% off, and 86% had the right sign. So rev-vdW-DF2 missed our pass mark (0.2 eV and 25%, with differences under 50% off and 85% right in sign). RPBE met it. Trends between faces are barely tested. No measured case had a halogen, a precursor or a large ligand, or was on Mo or a silicide.", "In all 26 whole reactions that were checked against tabulated enthalpies (of metal halides, carbonyls and RuO₄), all four methods put the way from the gaseous precursor to the film too far uphill, by a mean 1.6 to 1.9 eV a molecule (47% to 57% of the mean size). Their spread doesn't show this error, and how it's shared among the steps is unknown.", "A random 162 steps were searched again on PET-MAD alone, about three times as hard and from another seed. In rev-vdW-DF2 its top was over 0.1 eV lower (about 14% of a typical barrier) in 24, and that much higher in 11. Only 10 of the lower ones were converged saddles that lead to the products, and those were at most 0.5 eV lower.", "As a test of the program alone, VASP made r²SCAN+rVV10 single points on the same structures for 1099 steps of smaller fragments without spin. Its barriers differed from our DFT code's by a mean 0.004 eV (0.6% of their mean size), and by at most 0.03."], "outcome": "The top is a saddle that was converged on DFT's forces, with a negative curvature along its mode. DFT relaxations from its two sides gave the structures before and after it. Those could stop at 0.05 eV/Å, so either may be a shelf and no true minimum.", "top_above_the_reactants_eV": {"rev-vdW-DF2": 0.94, "r²SCAN+rVV10": 1.13, "optB88-vdW": 0.78, "RPBE": 0.76, "range": "0.37 eV, 41% of their mean size (0.35 eV without RPBE)"}, "reaction_energy_eV": {"rev-vdW-DF2": 0.35, "r²SCAN+rVV10": 0.33, "optB88-vdW": 0.37, "RPBE": 0.27, "range": "0.10 eV, 30% of their mean size (0.04 eV without RPBE)", "signs": "agree"}, "rates": {"about": "By transition-state theory, at kT/h over the highest in free energy of the top and the two sides, with no tunnelling, diffusion or count of equivalent paths. Where two fragments meet, a constant is per site, and is to be multiplied by both coverages. The adsorbate's atoms vibrate harmonically on a rigid slab, with imaginary modes and those under 50 cm⁻¹ raised to that, which understates the entropy of what is loosely bound.", "°C": [200, 300, 400], "forward": {"rev-vdW-DF2_zero_point_change_to_the_top_eV": 0.01, "rev-vdW-DF2_prefactor_over_the_top_at_300_°C_per_s": "9.5e+13", "log10_rate_constant_per_s": {"rev-vdW-DF2": [3.8, 5.6, 6.9], "r²SCAN+rVV10": [1.8, 4.0, 5.5], "optB88-vdW": [5.6, 7.1, 8.1], "RPBE": [5.8, 7.3, 8.3], "range": [4.0, 3.3, 2.8], "range_without_RPBE": [3.8, 3.1, 2.6]}}, "backward": {"rev-vdW-DF2_zero_point_change_to_the_top_eV": 0.0, "rev-vdW-DF2_prefactor_over_the_top_at_300_°C_per_s": "4.3e+13", "log10_rate_constant_per_s": {"rev-vdW-DF2": [7.3, 8.4, 9.2], "r²SCAN+rVV10": [5.0, 6.5, 7.6], "optB88-vdW": [9.2, 10.0, 10.6], "RPBE": [8.4, 9.3, 10.0], "range": [4.2, 3.5, 3.0], "range_without_RPBE": [4.2, 3.5, 3.0]}}}, "in_rev-vdW-DF2": {"apart": {"AlH(CH3)2*": "Al to 2 Al and 2 Ti; C to 1 Al; H to 1 Al and 1 Ti", "TiCl4*": "Ti to 4 Al and 1 Ti; Cl to 1 Al (×4)", "AlH(CH3)2Cl*": "Al to 4 Al and 1 Ti; C to 1 Al (×2); H to 2 Ti", "TiCl3*": "Ti to 4 Al and 1 Ti; Cl to 1 Al (×3)"}, "along_the_path": {"before": {"eV_against_the_top_on_the_structures_mesh": -0.77, "parting_Ti11–Cl13_Å": 2.4, "forming_Al1–Cl13_Å": 3.3, "bonded": "Al to 3 Al and 1 Ti; H to 1 Al; Ti to 4 Al and 1 Ti; Cl to 1 Al (×4)"}, "top": {"eV_against_the_top_on_the_structures_mesh": 0.0, "parting_Ti11–Cl13_Å": 3.26, "forming_Al1–Cl13_Å": 2.54, "bonded": "H to 1 Al; Ti to 4 Al and 1 Ti; Cl to 1 Al (×4)"}, "after": {"eV_against_the_top_on_the_structures_mesh": -0.37, "parting_Ti11–Cl13_Å": 5.16, "forming_Al1–Cl13_Å": 2.34, "bonded": "H to 1 Al; Ti to 4 Al and 1 Ti; Cl to 1 Al (×4)"}}, "at_the_top": {"bonds_to_the_slab_Å": {"H10–Al(s)": [1.73], "Ti11–Ti(s)": [2.69], "Ti11–Al(s)": [2.88, 2.92, 2.93, 3.02], "Cl12–Al(s)": [2.48], "Cl13–Al(s)": [2.38], "Cl14–Al(s)": [2.38], "Cl15–Al(s)": [2.36]}, "own_bonds_Å": {"Al1–C2": 1.96, "Al1–C6": 1.97, "Al1–H10": 1.74, "Ti11–Cl12": 2.35, "Al1–Cl13": 2.54, "Ti11–Cl14": 2.4, "Ti11–Cl15": 2.41}, "bader_charge_e": -2.01, "bader_charges_e": {"Al1": 2.23, "C2": -0.71, "C6": -0.73, "Ti11": 1.15, "Cl12": -0.73, "Cl13": -0.87, "Cl14": -0.75, "Cl15": -0.75}, "work_function_eV": {"clean": 4.29, "with_it": 4.58}, "d_band_centre_of_the_bonded_atoms_when_clean_eV": 1.13, "largest_move_of_a_slab_atom_Å": 0.19, "wavenumbers_cm-1": "81i 32 45 53 62 80 88 92 98 109 122 123 132 134 145 150 161 164 172 190 211 277 291 342 519 539 589 651 677 689 694 819 1176 1180 1392 1395 1398 1400 1612 2917 2926 2984 2994 3003 3014", "structure_Å": "Al1 0.00 0.00 2.84; C2 -0.81 1.44 3.89; H3 -0.03 2.01 4.41; H4 -1.36 2.15 3.24; H5 -1.52 1.06 4.64; C6 1.03 -1.58 3.38; H7 0.83 -1.77 4.45; H8 2.12 -1.44 3.27; H9 0.75 -2.50 2.84; H10 1.08 0.95 1.86; Ti11 -4.61 -3.20 1.55; Cl12 -5.88 -1.42 2.42; Cl13 -2.19 -1.20 2.41; Cl14 -2.87 -4.57 2.47; Cl15 -6.25 -4.75 2.41; Al(s) 1.43 1.03 0.17; Ti(s) -4.56 -3.15 -1.14; Al(s) -2.46 -4.57 0.12; Al(s) -6.72 -4.55 0.11; Al(s) -2.41 -1.73 0.10; Al(s) -6.68 -1.72 0.09"}}, "doubts": ["Some of these results are doubtful; see the notes after them."], "notes_on_the_results": {"doubts": ["AlH(CH3)2Cl* is 0.19 eV higher in rev-vdW-DF2 in the lowest pose found with no bond past the usual limit.", "TiCl3* has a moment, but r²SCAN+rVV10 would make the whole slab a magnet. So that method ran without spin, and its energy includes rev-vdW-DF2's change with spin, of -0.01 eV.", "TiCl3* has a moment in RPBE that differs from rev-vdW-DF2's by over 2 μB, so that energy may include the slab's own magnetism."]}, "run_times": ["a search for a fragment's poses with the learned potential PET-MAD (94 atoms): 965 s on 16 vCPUs (AMD EPYC).", "a search for a step's saddles with the learned potential PET-MAD (99 atoms): 3,982 s on 16 vCPUs (Intel Xeon).", "rev-vdW-DF2 search for a saddle and its ends in our DFT code, with the learned potential PET-MAD choosing the steps, 2 runs (99 atoms): 773 to 3,489 s each on 16 vCPUs (AMD EPYC, Intel Xeon).", "rev-vdW-DF2 relaxation of a slab in our DFT code (84 atoms): 24 s on 16 vCPUs (AMD EPYC).", "rev-vdW-DF2 single point on a slab in our DFT code, with a search for lower electronic states, 3 runs (84 to 99 atoms): 22 to 448 s each on 16 vCPUs (AMD EPYC).", "r²SCAN+rVV10 single point on a slab in our DFT code, with a search for lower electronic states, 2 runs (84 to 99 atoms): 122 to 159 s each on 16 vCPUs (AMD EPYC).", "optB88-vdW single point on a slab in our DFT code, with a search for lower electronic states, 2 runs (84 to 99 atoms): 37 to 85 s each on 16 vCPUs (AMD EPYC, Intel Xeon).", "RPBE single point on a slab in our DFT code, with a search for lower electronic states, 2 runs (84 to 99 atoms): 27 to 70 s each on 16 vCPUs (AMD EPYC, Intel Xeon).", "searches for saddles and their ends with a learned potential, and not DFT (99 atoms): 40 s on one shared H100.", "rev-vdW-DF2 force constants of an adsorbate by finite differences in our DFT code, 3 runs (99 atoms): 536 to 791 s each on 16 vCPUs (AMD EPYC, Intel Xeon)."]}